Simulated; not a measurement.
{"formula": "La2(CN2)NBr", "space_group": "Cmmm", "property": "effective masses", "method": {"name": "r²SCAN without spin–orbit coupling or phonons, as the bare bands' conductivity masses, averaged over each edge's carriers at 300 K", "program": "The DFT code and BoltzTraP2 26.3.1", "known_error": "In our tests against HSE06 with spin–orbit coupling, r²SCAN's mean masses were 8% off for the electrons of 12 semiconductors and 13% off for the holes of nine, which were mostly too light."}, "notes": ["A carrier's mass is the harmonic mean over directions.", "The distance to the next band is the least at one k-point, among the states within 0.1 eV of the edge.", "Coordinates of k are in the reciprocal axes of the conventional cell.", "The remaining notes are on the crystal's structure and ground state.", "The gap in r²SCAN is typically 20 to 30% too narrow, by our tests."], "structure": {"cell": {"a": 9.714, "b": 13.653, "c": 3.97}, "sites": [["La", "4g", 0.2165, 0, 0], ["La", "4j", 0, 0.3634, 0.5], ["C", "4e", 0.25, 0.25, 0], ["N", "4h", 0.3463, 0, 0.5], ["N", "8p", 0.1739, 0.3219, 0], ["Br", "4j", 0, 0.1258, 0.5]], "relaxed_in": "r²SCAN", "starting_structure": "a calculated one, made by putting other elements into a structure from the Materials Project or the Crystallography Open Database and relaxing it with the learned potential PET-OMat"}, "values": {"electron_mass_mₑ": 0.97, "electron_masses_by_direction_mₑ": {"along c": 0.84, "along a": 0.97, "along b": 1.1}, "electron_density_of_states_mass_mₑ": 0.92, "effective_density_of_conduction_states_at_300_K_per_cm3": 2.2e+19, "conduction_bottom_at": "zone-boundary point k = (0, 1, 0)", "distance_to_the_next_conduction_band_eV": 0.72, "hole_mass_mₑ": 1.5, "hole_masses_by_direction_mₑ": {"along c": 0.73, "along b": 2.6, "along a": 4.3}, "hole_density_of_states_mass_mₑ": 1.8, "effective_density_of_valence_states_at_300_K_per_cm3": 5.9e+19, "valence_top_at": "zone-boundary point k = (0, 0, 0.5)", "distance_to_the_next_valence_band_eV": 0.34}, "ground_state": {"method": "r²SCAN", "program": "dft", "energy_above_hull_meV_per_atom": 0, "magnetic_order": "none"}, "run_times": {"this_property": ["r²SCAN single point with band energies (14 atoms, 40 k-points, bands at 48 k-points): 38 s on 4 vCPUs (Intel Xeon).", "r²SCAN single point with band energies, 4 runs (14 atoms, 40 k-points): from 18 s (bands at 320 k-points) to 29 s (bands at 253 k-points) on 16 vCPUs (Intel Xeon), summing to 90 s.", "BoltzTraP2, band interpolation and Boltzmann transport (14 atoms, 3 bands, 503 irreducible k-points): 4 s on 4 vCPUs (AMD EPYC).", "Together these used 27 vCPU-minutes."]}}